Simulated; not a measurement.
{"formula": "SbSiSe3", "space_group": "R-3", "property": "vacancy", "of": {"defect": "Si vacancy", "charge": 0}, "method": {"name": "r²SCAN+rVV10 supercell, relaxed in a fixed cell", "program": "dft", "known_error": "In 25 pure metals the vacancy's energy was 0.3 eV from the measured one on average and up to 1.1 eV off, and five vacancies other than O's in compounds with a gap were 0.2 to 1.1 eV too low; no alloy or metallic compound was checked, and of magnetic compounds only two oxides, whose O vacancies were 0.3 and 0.9 eV too high."}, "notes": ["It is in a supercell of 70 atoms that repeats every 12.3 Å.", "In the compound the chemical potential of Si is at most its element's, and wherever it is lower, the vacancy costs less by as much.", "This functional tends to spread holes that may really be localised, with a distortion and a deep level, and no starting structure was made to localise a single one.", "Only the neutral defect was calculated, though in a crystal with a gap a charged one may cost less.", "The values leave out spin–orbit coupling.", "The remaining notes are on the crystal's structure and ground state.", "Without spin–orbit coupling, a narrow gap in r²SCAN+rVV10 of a compound of Sb, Te, Hg or Tl can be too wide as well as too narrow."], "caution": "Some of these results are doubtful; see the notes after them.", "values": {"formation_energy_with_its_atom_put_in_its_element_eV": 0.91, "the_same_with_no_atom_moved_eV": 3.88, "element_as": "Si (space group Fd-3m)", "change_of_net_moment_muB": 0.0}, "structure": {"cell": {"a": 6.701, "c": 20.375}, "sites": [["Sb", "6c", 0, 0, 0.1663], ["Si", "6c", 0, 0, 0.4439], ["Se", "18f", 0.0004, 0.3259, 0.5902]], "relaxed_in": "r²SCAN+rVV10", "starting_structure": "a guess, made by putting other elements into a known structure and scaling its cell"}, "ground_state": {"method": "r²SCAN+rVV10", "program": "dft", "energy_above_hull_meV_per_atom": 24, "magnetic_order": "none"}, "notes_on_the_results": {"notes": ["Relaxing moves the nearest atoms: 1 Si by 1.15 Å inwards; 3 Se by 0.27 Å inwards. The distances that shorten by 0.4 Å or more, to under 3.6 Å, are 3 Se–Si from 3.69 to 2.49 Å.", "The crystal's gap in r²SCAN+rVV10 is 0.73 eV, and the vacancy leaves 2.0 holes in the valence band or near it. Electrons or holes crowd the band of so small a cell, and an estimate of that, 0.46 eV, has been taken off the energy. Even so, the vacancy's energy can lie 0.5 eV from a lone one's.", "A learned potential (PET-OMat) gave DFT its first guess, and found no other low minimum by pushing the atoms around this vacancy. From the undistorted crystal, DFT reached the same energy. Two further starting structures for DFT had a new bond between two of the vacancy's anions, or one anion moved into the empty site. Those gave no clearly lower form. Also relaxed: the same site from a starting structure with an anion in the empty site, 1.08 eV higher (its largest move is Se's 1.62 Å and its shortest new contact is Se–Si at 2.34 Å)."]}, "run_times": {"this_property": ["The learned potential PET-OMat, relaxations of a supercell with a vacancy (69 atoms, 1 defect position): 36 s on 16 vCPUs (AMD EPYC).", "r²SCAN+rVV10 relaxation in a fixed cell, 5 runs (2×2×2 k-mesh): from 35 s (69 atoms, 5 steps) to 2.3 min (69 atoms, 13 steps) on 16 vCPUs (AMD EPYC), summing to 6.5 min.", "r²SCAN+rVV10 single point, 10 runs (69 atoms): from 32 s (2×2×2 k-mesh) to 85 s (2×2×2 k-mesh, spin-polarised) on 16 vCPUs (AMD EPYC), summing to 9.4 min.", "r²SCAN+rVV10 single point, 2 runs (10 atoms): 8 s (56 k-points) and 14 s (189 k-points) on 4 vCPUs (AMD EPYC).", "Together these used 4.4 vCPU-hours.", "Its runs, timed or not, include those on the perfect crystal, but not any shared ones behind its element's energy."]}}